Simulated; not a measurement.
{"formula": "LaRh2Pd3", "space_group": "Cmmm", "property": "optical response and colour of a metal", "method": {"name": "r²SCAN", "program": "dft", "known_error": "In our tests on 21 metals, its reflectance near 633 nm missed the measured one by 4 percentage points in the median, but by 19 to 28 in copper, TiN and AuAl₂, and in an earlier test by 38 in VN."}, "notes": ["The spectrum is that of independent particles, without local fields or spin–orbit coupling. The free electrons' damping isn't calculated, but taken as 0.1 eV. The transitions between bands are smeared by 0.1 eV, and their lifetimes, which would smooth peaks and dips, are left out.", "A reflectance is a flat surface's at normal incidence, and the colour is that of its mirror reflection in daylight. They and ε are means over polarisations. The film is free-standing and has that mean ε, and the sunlight is AM1.5G. The sphere is far smaller than the wavelength, and a value for a range is a mean over photon energy.", "r²SCAN misplaces the f levels of La, so the transitions from or to them are unreliable.", "The lowest plasmon is taken as the first energy at which ε₁ rises through zero with an ε₂ under 2, or under 5 if that zero is sharp. The strongest peak of energy loss can lie far higher. Over 8 eV ε₁ often grazes zero, so the plasmon can be many eV wide, and another zero could have counted. Its energy hasn't been tested against measurement."], "structure": {"cell": {"a": 5.266, "b": 9.317, "c": 4.382}, "sites": [["La", "2a", 0, 0, 0], ["Rh", "4f", 0.25, 0.25, 0.5], ["Pd", "2c", 0.5, 0, 0.5], ["Pd", "4i", 0, 0.3299, 0]], "relaxed_in": "r²SCAN", "starting_structure": "a guess, made by putting other elements into another crystal's structure, and relaxing or resizing it with learned potentials"}, "values": {"unscreened_plasma_energy_of_free_electrons_eV": 4.84, "least_unscreened_plasma_energy_over_polarisations_eV": 3.99, "polarisation_of_plasmon_and_onset": "along c", "lowest_plasmon_eV": 9.02, "interband_onset_eV": null, "reflectance_percent": {"450 nm": 57, "550 nm": 62, "633 nm": 63, "650 nm": 64}, "permittivity_at_633_nm": {"ε1": -8.3, "ε2": 25}, "interband_ε2": {"0.5 eV": 78, "0.75 eV": 45, "1 eV": 35, "1.25 eV": 35, "1.5 eV": 30, "2 eV": 24, "3 eV": 13, "5 eV": 7.5}, "plasmonic_quality_−ε1/ε2_at_633_nm": 0.34, "colour_CIELAB": {"L*": 83, "a*": -1, "b*": 5, "C*": 5}, "sunlight_absorbed_by_an_opaque_piece_percent": 34, "daylight_through_a_10_nm_film_percent": 21, "width_of_hyperbolic_range_eV": 0.0, "absorption_of_a_small_sphere_in_water_um2_per_um3": {"400 to 700 nm": 15, "700 to 1350 nm": 4.2}, "mean_interband_ε2_from_800_to_2500_nm": 41}, "ground_state": {"method": "r²SCAN", "program": "dft", "energy_above_hull_meV_per_atom": 84, "magnetic_order": "none"}, "notes_on_the_results": {"notes": ["The free electrons' plasma energy is 4.84 eV (5.2 along a, 4.0 along b and 5.2 along c). The plasmon is given for light polarised along c, where the crystal conducts best. With the transitions between bands, the lowest plasmon lies at 9.02 eV, where that polarisation's ε₁ rises through zero and ε₂, with the free electrons' part, is 0.98.", "For light polarised along c, the ε₂ of the transitions between bands is already over 1 at 0.3 eV, the lowest energy that is looked at, so no onset is given. A clear window, in which it stays under 1 just above the plasmon, is looked for only where the plasmon lies under 5 eV.", "At 633 nm, depending on the polarisation, it reflects 61% along a, 61% along b and 68% along c, a contrast of 7 points.", "The absorption of a small sphere of it in water has no strong, clear peak between 0.5 and 5 eV, but rises to 76 μm² per μm³ by 5 eV. The sphere's plasmon needs ε₁ near −3.5 and a small ε₂.", "From 1.10 eV to 1.30 eV, ε₁ is negative for one polarisation and positive for another. But to count as hyperbolic it has to be larger in size than ε₂ in both, and no such range is 0.05 eV wide. Within that stretch it comes nearest at 1.20 eV, where ε is −23 + 41i along a, 3.9 + 35i along b and −6.3 + 32i along c."]}, "run_times": {"this_property": ["r²SCAN single point with independent-particle optics (6 atoms, 576 k-points, 288-point k-mesh for the optics, 121 bands, k·p interpolation between the k-points): 1.9 min on 4 vCPUs (Intel Xeon)."]}}